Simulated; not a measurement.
{"formula": "AgZnF3", "space_group": "P4/mbm", "property": "effective masses", "method": {"name": "r²SCAN without spin–orbit coupling or phonons, as the bare bands' conductivity masses, averaged over each edge's carriers at 300 K", "program": "The DFT code and BoltzTraP2 26.3.1"}, "notes": ["A carrier's mass is the harmonic mean over directions.", "The distance to the next band is the least at one k-point, among the states within 0.1 eV of the edge.", "Spin–orbit coupling splits a degenerate valence top, and can make the holes' density-of-states mass lighter.", "Values are capped at 50 mₑ. A heavier mass is only rough, and the interpolation's noise can make it far too light.", "The remaining notes are on the crystal's structure and ground state.", "r²SCAN puts Cu's and Ag's filled d levels too high, so such a compound's gap is typically 1 to 2 eV too narrow, and can close."], "caution": "Some of these results are doubtful; see the notes after them.", "values": {"electron_mass_mₑ": 0.44, "electron_masses_by_direction_mₑ": {"in the ab plane": 0.46, "along c": 0.41}, "electron_density_of_states_mass_mₑ": 0.44, "effective_density_of_conduction_states_at_300_K_per_cm3": 7.3e+18, "conduction_bottom_at": "Γ", "distance_to_the_next_conduction_band_eV": 4.13, "hole_mass_mₑ": 5.1, "hole_masses_by_direction_mₑ": {"in the ab plane": "over 50", "along c": 1.8}, "hole_density_of_states_mass_mₑ": 16, "effective_density_of_valence_states_at_300_K_per_cm3": 1.7e+21, "valence_top_at": "Γ", "distance_to_the_next_valence_band_eV": 0.0}, "structure": {"cell": {"a": 5.537, "c": 4.037}, "sites": [["Ag", "2c", 0, 0.5, 0.5], ["Zn", "2a", 0, 0, 0], ["F", "2b", 0, 0, 0.5], ["F", "4g", 0.1852, 0.6852, 0]], "relaxed_in": "r²SCAN", "starting_structure": "a calculated one from the Alexandria database"}, "ground_state": {"method": "r²SCAN", "program": "dft", "energy_above_hull_meV_per_atom": 0, "magnetic_order": "none"}, "notes_on_the_results": {"notes": ["Holes, whose edge lies at Γ: 78 mₑ in the ab plane and 1.78 along c, with a harmonic mean of 5.11. Their density-of-states mass, with all bands and valleys, is 16.3 mₑ. Two bands meet at the edge, to within 5 meV.", "The gap of these bands, 1.84 eV, is well under HSE06's with spin–orbit coupling, 3.30, so their edges may be other states than the real ones, or have other shapes."], "on_the_method": {"known_error": "We have no test on bands as narrow as its holes', whose masses depend strongly on the functional, and whose real carriers often hop as small polarons."}}, "run_times": {"this_property": ["r²SCAN single point with band energies, 3 runs (10 atoms, 72 k-points): from 7 s (bands at 23 k-points) to 11 s (bands at 129 k-points) on 4 vCPUs (AMD EPYC), summing to 28 s.", "r²SCAN single point with band energies, 3 runs (10 atoms, 72 k-points): from 7 s (bands at 320 k-points) to 10 s (bands at 238 k-points) on 16 vCPUs (AMD EPYC), summing to 25 s.", "BoltzTraP2, band interpolation and Boltzmann transport (10 atoms, 7 bands, 420 irreducible k-points): 20 s on 4 vCPUs (AMD EPYC).", "Together these used 9.9 vCPU-minutes."]}}